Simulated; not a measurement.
{"material": "amorphous SiO₂/largely crystalline HfO₂ with an oxide layer of 75% Al and 25% Gd", "family": "dipole layers between amorphous silica and largely crystalline hafnia", "design": {"dopant": "Al", "codopant": "Gd", "share": 25}, "added_cations_1e14_per_cm2": {"Al": 5.44, "Gd": 1.81}, "method": "Learned potentials made this structure. NEP89 quenched the two films, and PET-MAD relaxed them, and then, with every mass set to 25 u, melted the middle of the stack at 5000 K, held it at 3200 K for 4.5 ps, cooled it to 1400 K in 9 ps and then to 100 K, and relaxed it. r²SCAN in VASP at 420 eV (PAW, Γ point, dipole correction) then relaxed it for up to 12 steps, towards 0.12 eV/Å. Atoms tagged 0 stayed where the potentials put them, and those tagged 2 moved as one body. A threshold shift is the vacuum step of a blank, which is the same stack with a layer of HfO₂, less this stack's. The learned potential is poor for open 4f shells, so it melted Y in place of Gd, and only the DFT relaxation tells the two apart. There Gd is trivalent, with its 4f electrons held in the core, so their levels are left out of the gap. Our DFT code has no PAW file of Eu, Gd or Yb with 4f in the core, so VASP calculated these cells. The undoped ones are our DFT code's.", "check_against_measurements": "This method missed its check: for six elements, differences between mean shifts were 0.32 V off, where 0.25 was allowed and predicting no change gives 0.44. That supports a large change's direction, and not its size. The other quantities are unchecked. Measured with Al alone, in other stacks: +40 mV for each 10¹⁴/cm² (Suarez-Segovia et al., IEEE Electron Device Letters), and +0.12 V for 0.56 nm of its oxide (Zheng et al., IEEE Transactions on Electron Devices, 2022). Measured with Gd alone, in other stacks: about −0.35 V from a cap of unknown dose, though +0.11 V without the gate's silicon overlayer (Caraveo-Frescas et al., Applied Physics Letters, 2012).", "limits": "There is no silicon channel, gate metal or fixed charge, and the layer was put at the interface by hand. The potentials have no explicit long-range electrostatics. PET-MAD's energies favour large dipoles more than r²SCAN's do, so it probably exaggerates differences between layers. The slab's free faces can set its gap. The melt's height is fixed by an assumed volume for each oxide, which the added thickness mostly repeats.", "note": "This is one small glass. Its step scatters from glass to glass by 0.6 to 1.2 V, depending on the layer, so only the mean of many is a prediction. A state's shares are of its weight inside VASP's PAW spheres, and another division would give other shares.", "zero_of_the_shifts": "The blank only adds HfO₂ to HfO₂, which should shift nothing, yet its vacuum step lies 0.26 ± 0.05 V from that of the stack with no layer, for an unknown cause. So the zero of these shifts is unsure by about that much, and those from the blank were mostly more negative than the measured ones. This layer's mean shift is negative from the blank and positive from the stack with no layer, so the calculation doesn't show which way it moves a threshold.", "threshold_shift_of_all_cells_V": {"mean": -0.094, "standard_error": 0.076, "cells": 127, "mean_from_the_stack_with_no_layer": 0.171}, "r2SCAN": {"vacuum_step_hafnia_less_silica_eV": -0.951, "slab_gap_eV": 4.34, "highest_filled_state_shares": {"O": 0.96, "Si": 0.0, "Hf": 0.02, "Gd": 0.0, "Al": 0.01}, "lowest_empty_state_shares": {"O": 0.13, "Si": 0.0, "Hf": 0.86, "Gd": 0.0, "Al": 0.0}, "threshold_shift_V": -0.973, "largest_force_left_eV_per_angstrom": 0.08, "dopants": {"Al": {"effective_coordination_number": 4.14, "oxygen_bond_angstrom": 1.784, "share_of_its_oxygens_on_Si": 0.45, "share_of_its_oxygens_on_Hf": 0.45}, "Gd": {"effective_coordination_number": 4.96, "oxygen_bond_angstrom": 2.263, "share_of_its_oxygens_on_Si": 0.27, "share_of_its_oxygens_on_Hf": 0.55}}, "Si_O_Si_bridges": 42, "oxygens_on_one_Si": 12, "O_O_bonds": 0}, "structure_from_the_learned_potentials": {"cell_angstrom": [10.5, 10.5, 29.0], "elements": "O O O O O Si O Si O O O O Si O Si O Si O Si O O O O Si O Si Si Si O Si O O O Si O Si Si O Si Si O O Si O O Si O Si O O O O O O O Si Si O O O O Si O O O O O O Si O O Si O O O O Hf O Hf Hf Hf Hf O O O O O O O Hf O O O O O O Hf O Hf Hf O O O O O O Hf O O O O Hf O Hf O O O Hf O Hf O O O O Hf O O O O O Hf Hf Hf O O Hf Hf O O Hf O Hf Hf Hf Gd Al O O O Al O O Gd O Al O O O O Al O Al O Al", "tags": "11101000101010011001111111101001000111111101001000110011101000000100001011211122222121222121112122121111212211212121222222112212221211111211211211111111111111111111", "positions_angstrom": [[4.382, 1.557, 10.639], [2.234, 7.795, 10.09], [6.005, 5.476, 11.826], [7.817, 4.798, 8.164], [0.065, 1.532, 12.031], [1.522, 1.25, 6.413], [5.402, 3.393, 7.907], [4.64, 0.647, 6.544], [3.733, 9.802, 14.861], [2.52, 8.545, 5.593], [4.64, 1.676, 13.26], [1.077, 5.396, 6.893], [4.583, 0.32, 9.626], [9.558, 6.74, 8.125], [8.636, 4.002, 7.007], [9.672, 0.911, 9.64], [6.52, 8.572, 16.36], [3.071, 0.876, 6.299], [10.462, 2.067, 8.766], [2.606, 0.335, 12.324], [0.204, 0.128, 18.051], [7.593, 6.659, 10.014], [4.877, 9.328, 12.664], [9.985, 5.453, 11.638], [0.497, 9.46, 11.061], [4.764, 5.987, 16.184], [5.526, 8.647, 11.377], [1.106, 8.886, 6.31], [8.574, 5.845, 12.369], [4.436, 5.568, 5.912], [0.708, 10.421, 5.85], [0.74, 2.931, 9.919], [4.964, 9.688, 5.91], [10.241, 6.297, 6.705], [1.336, 2.779, 5.807], [1.293, 8.089, 11.378], [4.48, 5.783, 11.242], [0.421, 6.758, 11.645], [3.561, 1.612, 12.075], [9.946, 0.212, 11.118], [4.169, 4.794, 9.959], [9.6, 5.053, 10.117], [2.011, 4.146, 6.44], [3.2, 8.74, 17.802], [1.316, 8.785, 7.937], [4.153, 4.334, 8.391], [2.478, 2.844, 11.961], [5.995, 3.208, 6.382], [0.04, 7.7, 5.927], [4.352, 5.691, 7.532], [5.68, 9.744, 10.206], [5.583, 7.297, 16.608], [7.597, 3.036, 6.276], [9.241, 5.176, 6.038], [3.107, 10.152, 9.527], [0.937, 2.863, 11.511], [7.28, 6.445, 11.602], [9.753, 3.099, 7.748], [8.674, 10.265, 11.929], [5.626, 4.54, 5.517], [3.855, 8.33, 7.832], [4.02, 8.399, 6.202], [4.667, 7.1, 5.466], [5.421, 1.825, 5.778], [1.115, 1.322, 7.958], [4.746, 7.358, 10.789], [2.792, 3.655, 7.793], [5.012, 0.698, 8.128], [2.661, 8.774, 8.854], [3.067, 4.83, 5.398], [3.363, 5.703, 12.383], [8.626, 5.834, 9.093], [3.968, 0.759, 18.04], [5.655, 8.393, 19.465], [2.189, 2.014, 23.601], [3.869, 5.504, 17.504], [7.356, 4.273, 19.431], [8.938, 8.277, 19.687], [7.439, 8.412, 23.174], [2.187, 5.826, 22.079], [0.439, 8.413, 23.177], [0.439, 3.162, 23.176], [7.439, 6.939, 21.786], [7.732, 8.455, 17.468], [0.438, 9.664, 21.592], [2.186, 5.564, 19.924], [0.439, 1.691, 21.786], [5.69, 7.267, 23.6], [0.439, 4.414, 21.594], [5.561, 0.448, 14.545], [9.187, 9.706, 23.548], [7.703, 3.032, 17.458], [2.107, 0.099, 19.895], [7.627, 5.562, 17.974], [9.188, 2.014, 23.6], [0.533, 8.548, 15.998], [3.939, 8.412, 23.177], [7.438, 1.689, 21.786], [3.972, 4.621, 19.404], [5.688, 5.826, 22.078], [3.581, 6.483, 15.161], [0.612, 7.823, 18.549], [5.712, 5.506, 20.018], [5.529, 9.89, 16.683], [2.188, 7.265, 23.602], [5.557, 1.865, 15.884], [5.688, 0.576, 22.076], [9.188, 7.265, 23.602], [8.533, 3.599, 14.658], [0.464, 2.712, 17.989], [3.936, 4.412, 21.595], [0.486, 4.316, 19.375], [7.438, 9.663, 21.59], [1.999, 1.418, 18.319], [3.937, 9.662, 21.593], [5.56, 3.216, 18.97], [2.186, 9.707, 23.55], [2.188, 0.577, 22.077], [0.439, 6.94, 21.787], [9.189, 0.577, 22.075], [5.688, 2.016, 23.601], [5.688, 4.458, 23.552], [5.852, 4.937, 15.638], [5.708, 0.417, 19.902], [7.438, 3.161, 23.177], [3.939, 1.69, 21.787], [0.305, 5.468, 17.772], [3.938, 6.938, 21.79], [7.436, 4.413, 21.593], [2.186, 4.457, 23.553], [5.894, 1.613, 17.776], [9.189, 5.826, 22.078], [7.324, 9.471, 19.412], [7.395, 0.499, 13.845], [2.594, 3.1, 19.236], [9.188, 1.695, 18.208], [4.152, 9.603, 19.467], [9.188, 4.455, 23.55], [9.374, 8.404, 13.779], [7.774, 4.685, 16.045], [5.689, 9.707, 23.55], [9.223, 6.84, 18.157], [0.161, 9.37, 19.615], [3.939, 3.161, 23.178], [1.92, 6.933, 17.02], [3.227, 9.531, 13.228], [9.289, 5.618, 19.905], [9.773, 0.932, 15.805], [8.983, 6.414, 15.98], [3.603, 10.006, 16.614], [0.213, 4.139, 12.252], [9.1, 3.105, 19.643], [9.118, 1.746, 13.976], [2.221, 8.134, 12.79], [2.524, 6.466, 13.728], [7.526, 0.505, 18.032], [1.04, 6.369, 14.636], [6.964, 8.04, 12.05], [2.076, 0.505, 16.445], [0.456, 10.261, 16.296], [6.812, 8.831, 14.79], [10.113, 7.394, 14.938], [9.161, 0.371, 19.962], [7.97, 9.278, 13.361]]}, "structure_after_r2SCAN": {"cell_angstrom": [10.5, 10.5, 29.0], "elements": "O O O O O Si O Si O O O O Si O Si O Si O Si O O O O Si O Si Si Si O Si O O O Si O Si Si O Si Si O O Si O O Si O Si O O O O O O O Si Si O O O O Si O O O O O O Si O O Si O O O O Hf O Hf Hf Hf Hf O O O O O O O Hf O O O O O O Hf O Hf Hf O O O O O O Hf O O O O Hf O Hf O O O Hf O Hf O O O O Hf O O O O O Hf Hf Hf O O Hf Hf O O Hf O Hf Hf Hf Gd Al O O O Al O O Gd O Al O O O O Al O Al O Al", "tags": "11101000101010011001111111101001000111111101001000110011101000000100001011211122222121222121112122121111212211212121222222112212221211111211211211111111111111111111", "positions_angstrom": [[4.313, 1.63, 10.567], [2.207, 7.797, 10.077], [5.974, 5.517, 11.8], [7.817, 4.798, 8.164], [0.028, 1.507, 11.972], [1.522, 1.25, 6.413], [5.402, 3.393, 7.907], [4.64, 0.647, 6.544], [3.663, 9.921, 14.772], [2.52, 8.545, 5.593], [4.592, 1.715, 13.176], [1.077, 5.396, 6.893], [4.558, 0.352, 9.617], [9.558, 6.74, 8.125], [8.636, 4.002, 7.007], [9.634, 0.921, 9.59], [6.407, 8.702, 16.266], [3.071, 0.876, 6.299], [10.462, 2.067, 8.766], [2.565, 0.366, 12.212], [0.085, 0.287, 17.882], [7.597, 6.682, 9.998], [4.798, 9.327, 12.61], [9.94, 5.449, 11.646], [0.409, 9.437, 11.003], [4.666, 6.108, 16.057], [5.48, 8.661, 11.338], [1.106, 8.886, 6.31], [8.536, 5.881, 12.354], [4.436, 5.568, 5.912], [0.708, 10.421, 5.85], [0.73, 2.939, 9.91], [4.964, 9.688, 5.91], [10.241, 6.297, 6.705], [1.336, 2.779, 5.807], [1.232, 8.092, 11.34], [4.449, 5.81, 11.211], [0.413, 6.726, 11.617], [3.508, 1.66, 12.01], [9.881, 0.206, 11.059], [4.159, 4.793, 9.952], [9.573, 5.037, 10.124], [2.011, 4.146, 6.44], [3.08, 8.89, 17.682], [1.316, 8.785, 7.937], [4.153, 4.334, 8.391], [2.419, 2.889, 11.966], [5.995, 3.208, 6.382], [0.04, 7.7, 5.927], [4.352, 5.691, 7.532], [5.654, 9.791, 10.202], [5.477, 7.422, 16.484], [7.597, 3.036, 6.276], [9.241, 5.176, 6.038], [3.093, 10.158, 9.515], [0.886, 2.857, 11.502], [7.25, 6.49, 11.583], [9.753, 3.099, 7.748], [8.561, 10.3, 11.802], [5.626, 4.54, 5.517], [3.855, 8.33, 7.832], [4.02, 8.399, 6.202], [4.667, 7.1, 5.466], [5.421, 1.825, 5.778], [1.115, 1.322, 7.958], [4.723, 7.374, 10.716], [2.792, 3.655, 7.793], [5.012, 0.698, 8.128], [2.661, 8.774, 8.854], [3.067, 4.83, 5.398], [3.3, 5.758, 12.32], [8.626, 5.834, 9.093], [3.841, 0.913, 17.886], [5.551, 8.567, 19.314], [2.06, 2.164, 23.415], [3.77, 5.607, 17.361], [7.223, 4.423, 19.272], [8.821, 8.444, 19.548], [7.31, 8.562, 22.988], [2.058, 5.975, 21.893], [0.31, 8.563, 22.991], [0.31, 3.311, 22.99], [7.31, 7.089, 21.6], [7.629, 8.605, 17.35], [0.309, 9.813, 21.406], [2.067, 5.716, 19.739], [0.31, 1.84, 21.601], [5.561, 7.417, 23.414], [0.31, 4.563, 21.408], [5.509, 0.532, 14.478], [9.058, 9.856, 23.362], [7.58, 3.195, 17.307], [1.978, 0.257, 19.727], [7.495, 5.728, 17.841], [9.059, 2.164, 23.414], [0.448, 8.705, 15.82], [3.81, 8.562, 22.992], [7.309, 1.839, 21.6], [3.85, 4.743, 19.258], [5.559, 5.975, 21.892], [3.499, 6.603, 15.029], [0.458, 7.983, 18.383], [5.58, 5.644, 19.847], [5.422, 10.018, 16.596], [2.059, 7.415, 23.417], [5.467, 1.977, 15.765], [5.559, 0.726, 21.89], [9.06, 7.415, 23.416], [8.437, 3.81, 14.541], [0.342, 2.854, 17.857], [3.808, 4.561, 21.409], [0.355, 4.449, 19.223], [7.309, 9.812, 21.405], [1.878, 1.569, 18.158], [3.808, 9.812, 21.407], [5.434, 3.367, 18.81], [2.057, 9.857, 23.365], [2.059, 0.726, 21.891], [0.31, 7.09, 21.602], [9.06, 0.727, 21.889], [5.559, 2.166, 23.415], [5.559, 4.607, 23.367], [5.757, 5.065, 15.504], [5.581, 0.576, 19.72], [7.309, 3.311, 22.991], [3.81, 1.839, 21.602], [0.152, 5.594, 17.641], [3.809, 7.088, 21.604], [7.307, 4.562, 21.408], [2.056, 4.606, 23.368], [5.772, 1.746, 17.66], [9.06, 5.976, 21.892], [7.216, 9.632, 19.258], [7.316, 0.611, 13.717], [2.472, 3.242, 19.072], [9.065, 1.858, 18.037], [4.039, 9.752, 19.314], [9.059, 4.605, 23.364], [9.284, 8.466, 13.631], [7.67, 4.856, 15.937], [5.56, 9.857, 23.364], [9.092, 6.992, 18.052], [0.03, 9.54, 19.441], [3.81, 3.311, 22.992], [1.808, 7.033, 16.912], [3.162, 9.581, 13.161], [9.161, 5.767, 19.758], [9.645, 1.093, 15.68], [8.882, 6.576, 15.872], [3.477, 10.158, 16.499], [0.108, 4.096, 12.261], [8.968, 3.264, 19.471], [9.01, 1.943, 13.841], [2.145, 8.188, 12.742], [2.43, 6.532, 13.639], [7.418, 0.668, 17.883], [0.937, 6.446, 14.537], [6.913, 8.077, 12.011], [1.956, 0.657, 16.288], [0.34, 10.412, 16.139], [6.73, 8.981, 14.701], [10.03, 7.505, 14.824], [9.047, 0.527, 19.79], [7.894, 9.384, 13.264]]}, "run_times": ["melt and quench of 2 cells with the learned potential PET-MAD, 64 runs (164 atoms): 2,095 to 5,584 s each on 4 vCPUs (AMD EPYC, Intel Xeon).", "r²SCAN relaxation in VASP, 128 runs (164 atoms): 663 to 18,390 s each on 16 vCPUs (AMD EPYC, Intel Xeon).", "HSE06 single point in VASP, 4 runs (164 atoms): 1,049 to 1,639 s each on 16 vCPUs (AMD EPYC, Intel Xeon)."]}